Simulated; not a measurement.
{"formula": "LaNiAuSn2", "space_group": "P4/nmm", "property": "orbital make-up of the electronic states", "method": {"name": "r²SCAN, with Löwdin's projections of the states", "program": "our DFT code", "known_error": "In our tests on 61 crystals, our DFT code and VASP agreed within 0.05 eV on a centre and 1 point on a share nine times in ten, but another choice of orbitals often changes a share by 10 to 60% of itself, and typically moves a centre by 0.1 eV, or by 0.3 for an early metal's d and 0.7 for a metal's p."}, "notes": ["Our DFT code projects the states on free atoms' orbitals, made orthogonal by Löwdin's method, and our own script averages over energy, so counts and shares are approximate.", "A shell's centre is the mean energy of the middle 80% of its filled states, over all its element's atoms, and its marks are the means around their 10% and 90% points. Its count includes its share of the bonds, so a formally empty shell has one too.", "Energies are from the Fermi level, and states are counted down to −12 eV, or −17 for La 5d, Sn 5s and Sn 5p. A shell may have gaps between its marks, so its centre is a mean and needn't be a level. Weight in a distant band can pull a mark far out, and the centre too.", "Densities of states are of both spins, and are converged to about 5%, except beside narrow peaks and in dips. Those at the Fermi level are averaged over about 0.1 eV, so beside a steep edge they take in its tail.", "The rest of the states lies in shells that aren't named, such as most elements' outer s, or in no orbital, as between the atoms. Most metals' empty p shells aren't projected on, so their neighbours' counts and shares take in part of that weight.", "The d shell of La is wide enough to take in part of the neighbours' states, so its weight in the filled states and at the Fermi level can be too high.", "The f shell of La is empty in the free atom, so its count is mixed in from other states, and its weight in the filled states and at the Fermi level depends much on the projection.", "These states are calculated without spin–orbit coupling, which would split Au 5d and Sn 5p."], "values": {"filled_shells": {"La 5d": {"electrons_per_atom": 2.3, "centre_eV": -2.4, "lower_mark_eV": -7.2, "upper_mark_eV": -0.4}, "La 4f": {"electrons_per_atom": 0.2, "centre_eV": -1.68, "lower_mark_eV": -5.1, "upper_mark_eV": -0.2}, "Ni 3d": {"electrons_per_atom": 8.9, "centre_eV": -1.95, "lower_mark_eV": -3.0, "upper_mark_eV": -1.1}, "Au 5d": {"electrons_per_atom": 9.6, "centre_eV": -4.89, "lower_mark_eV": -5.9, "upper_mark_eV": -3.5}, "Sn 5s": {"electrons_per_atom": 1.4, "centre_eV": -7.75, "lower_mark_eV": -9.6, "upper_mark_eV": -3.1}, "Sn 5p": {"electrons_per_atom": 2.9, "centre_eV": -3.01, "lower_mark_eV": -6.2, "upper_mark_eV": -0.7}}, "states_at_the_fermi_level_per_eV_per_atom": 0.38, "mean_states_per_eV_per_atom_in_ranges_from_the_fermi_level": {"−1.5 to 0 eV": 0.7, "−0.3 to 0 eV": 0.41, "0 to 0.3 eV": 0.39, "0 to 1.5 eV": 0.38}, "shares_at_the_fermi_level_percent": {"Sn 5p": 31, "La 5d": 28, "Ni 3d": 20, "La 4f": 5, "Au 5d": 4, "Sn 5s": 4, "the rest": 8}, "states_at_the_fermi_level_per_eV_per_atom_of_its_element": {"La 5d": 0.53, "La 4f": 0.096, "Ni 3d": 0.38, "Au 5d": 0.083, "Sn 5s": 0.038, "Sn 5p": 0.29}}, "structure": {"origin_choice": 2, "cell": {"a": 4.586, "c": 10.45}, "sites": [["La", "2c", 0.25, 0.25, 0.2518], ["Ni", "2c", 0.25, 0.25, 0.611], ["Au", "2a", 0.75, 0.25, 0], ["Sn", "2b", 0.75, 0.25, 0.5], ["Sn", "2c", 0.25, 0.25, 0.8481]], "relaxed_in": "r²SCAN", "starting_structure": "a calculated one from the Open Quantum Materials Database"}, "ground_state": {"method": "r²SCAN", "program": "our DFT code", "energy_above_hull_meV_per_atom": 0, "magnetic_order": "none"}, "notes_on_the_results": {"notes": ["Within 1.5 eV of the Fermi level the density of states, per eV and atom and averaged over about 0.1 eV, is highest (1.11) at −1.35 eV. Within 1.5 eV of the Fermi level it is lowest (0.30) at +1.05 eV.", "The remaining notes are on the crystal's structure and ground state.", "The crystal's relaxation began in space group P2_1/m with 10 atoms in the primitive cell, and ended within 0.03 Å of the higher symmetry of space group P4/nmm."]}, "run_times": {"this_property": ["Our DFT code, r²SCAN single point with density of states (10 atoms, 256 k-points, 1,372-point k-mesh for the density of states): 33 s on 16 vCPUs (AMD EPYC)."]}}